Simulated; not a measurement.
{"formula": "SnV2Br6", "space_group": "C2/m", "property": "one free layer's structure and bands, and the energy to peel it off the crystal", "method": {"name": "r²SCAN+U+rVV10 (U = 1 eV on V), with HSE06 for the gap that is marked so", "program": "dft", "known_error": "Layers with moments or a Hubbard U are all but untested against measurement, and in our tests of r²SCAN+rVV10 on others its exfoliation energies lay within the wide scatter of measurements for three crystals and 35% under the one measurement for a fourth, the gaps of 11 monolayers were on average a fifth narrower than tunnelling spectra give on a substrate (which itself narrows them), and the ionisation energies of three dichalcogenides were within 0.15 eV of the usual values on a substrate, so that with the narrow gaps their affinities came out 0.4 to 0.6 eV too large, while wide-gap BN's ionisation energy was 1.5 eV too small. Those tests were all without HSE06."}, "notes": ["Here k is in the reciprocal vectors of the layer's cell.", "The layer's gap and levels depend on the Hubbard U, and on the program: in our tests on three such layers, two programs' gaps differed by 0.03 to 0.5 eV.", "The layer's other figures leave out spin–orbit coupling.", "The free layer keeps the order of spins that it has within the crystal, and no other was tried.", "The shortest contact between the crystal's layers is Br–Br.", "The layer was relaxed with about 14 Å of vacuum between its images, keeping its symmetry, and wasn't tested for distortions or unstable vibrations. Its cell is converged to about 0.3% by its stress, with any steps made between relaxations in fixed cells.", "The space group and the ground state are the bulk crystal's, as are the sizes of the errors in the later notes, though their warnings about the method hold for the layer too.", "The remaining notes are on the crystal's structure and ground state.", "In our tests on five chlorides and bromides, the gap in r²SCAN with a U was up to 1.5 eV too narrow.", "r²SCAN+U+rVV10 can choose the wrong magnetic order, or give one to a crystal that really has none."], "caution": "Some of these results are doubtful; see the notes after them.", "structure": {"free_layer": {"layer_group_in_its_standard_setting": "c2/m11", "cell": {"a": 3.909, "b": 10.622, "gamma": 100.6}, "columns": ["element", "x", "y", "height_Å", "moment_within_its_sphere_μB"], "atoms": [["Sn", 0.0, 0.0, 0.0, 0.0], ["V", 0.6724, 0.3449, -0.03, -2.59], ["V", 0.3276, 0.6551, 0.03, 2.59], ["Br", 0.5711, 0.1422, -1.659, 0.0], ["Br", 0.8767, 0.7534, -1.49, -0.01], ["Br", 0.2238, 0.4476, -1.489, 0.01], ["Br", 0.7762, 0.5524, 1.489, -0.01], ["Br", 0.1233, 0.2466, 1.49, 0.01], ["Br", 0.4289, 0.8578, 1.659, 0.0]], "relaxed_in": "r²SCAN+U+rVV10 (U = 1 eV on V)"}, "bulk_crystal": {"cell": {"a": 14.521, "b": 3.915, "c": 9.343, "beta": 103.11}, "sites": [["Sn", "2a", 0, 0, 0], ["V", "4i", 0.3265, 0, 0.6562], ["Br", "4i", 0.0455, 0, 0.3268], ["Br", "4i", 0.3014, 0, 0.3663], ["Br", "4i", 0.3441, 0, 0.9461]], "relaxed_in": "r²SCAN+U+rVV10 (U = 1 eV on V)", "starting_structure": "a calculated one from the Alexandria database"}}, "values": {"exfoliation_energy_meV_per_Å2": 11.5, "exfoliation_energy_meV_per_atom": 52, "exfoliation_energy_from_a_better_stacking_meV_per_Å2": 12.7, "layer_band_gap_eV": 2.59, "layer_gap_is_direct": null, "layer_least_direct_gap_eV": 2.68, "layer_least_direct_gap_at": "k = (0, 0.5)", "layer_band_gap_hse06_eV": 3.21, "layer_band_gap_with_spin_orbit_eV": 2.56, "layer_ionisation_energy_eV": 5.88, "layer_electron_affinity_eV": 3.29, "layer_magnetic_order": "antiferromagnetic", "layer_thickness_between_outermost_nuclei_Å": 3.32, "layer_strain_when_freed_percent": {"least": -0.2, "greatest": -0.1}, "layer_spacing_in_the_crystal_Å": 6.32, "shortest_contact_between_layers_Å": 3.68}, "ground_state": {"method": "r²SCAN+U+rVV10", "program": "dft", "energy_above_hull_meV_per_atom": 42, "magnetic_order": "antiferromagnetic"}, "notes_on_the_results": {"notes": ["By an estimate from runs of rigid layers, the crystal would gain 1.2 meV/Å² by sliding its layers to another stacking.", "The layer's gap comes out indirect, with its valence top at Γ and its conduction bottom at k = (0.5, 0), but by under 0.1 eV, too little for the method to settle.", "In HSE06, by the DFT code, at the same positions and without spin–orbit coupling, the layer's gap is 3.21 eV. The crystal's gap in HSE06 is 3.02 eV.", "In the DFT code's r²SCAN+U+rVV10, the layer's gap is 2.56 eV with spin–orbit coupling and 2.59 eV without. The run with the coupling was started with the spins along the layer's normal.", "Another pattern of opposed spins may be lower in the crystal."]}, "run_times": {"this_property": ["r²SCAN+U+rVV10 single point, 10 runs (9 atoms, 90 k-points, spin-polarised): 10 to 25 s each on 16 vCPUs (Intel Xeon), summing to 2.8 min.", "r²SCAN+U+rVV10 single point, 2 runs (9 atoms, 18 k-points, spin-polarised, cell with vacuum): 26 to 39 s each on 4 vCPUs (Intel Xeon).", "r²SCAN+U+rVV10 relaxation in a fixed cell, 4 runs (9 atoms, 18 k-points, spin-polarised, cell with vacuum): from 12 s to 28 s (both of those: 4 steps) on 16 vCPUs (Intel Xeon), summing to 79 s.", "r²SCAN+U+rVV10 single point with band energies, 7 runs (9 atoms, spin-polarised, cell with vacuum): from 17 s (10 k-points, bands at 11 k-points) to 74 s (18 k-points, bands at 62 k-points) on 16 vCPUs (Intel Xeon), summing to 4.3 min.", "HSE06 single point with band energies (9 atoms, 12 k-points, bands at 5 k-points, spin-polarised): 33 s on 32 vCPUs (Intel Xeon).", "HSE06 single point with band energies (9 atoms, 36 k-points, bands at 6 k-points, spin-polarised): 40 s on 16 vCPUs (Intel Xeon).", "r²SCAN+U+rVV10+SOC single point with band energies (9 atoms, 10 k-points, bands at 11 k-points, cell with vacuum): 41 s on 16 vCPUs (Intel Xeon).", "Together these used 3.0 vCPU-hours."]}}